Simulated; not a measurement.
{"formula": "PtAuZn6", "space_group": "R-3m", "property": "optical response and colour of a metal", "method": {"name": "r²SCAN", "program": "dft", "known_error": "In our tests on 21 metals, its reflectance near 633 nm missed the measured one by 4 percentage points in the median, but by 19 to 28 in copper, TiN and AuAl₂, and in an earlier test by 38 in VN."}, "notes": ["The spectrum is that of independent particles, without local fields or spin–orbit coupling. The free electrons' damping isn't calculated, but taken as 0.1 eV. The transitions between bands are smeared by 0.1 eV, and their lifetimes, which would smooth peaks and dips, are left out.", "A reflectance is a flat surface's at normal incidence, and the colour is that of its mirror reflection in daylight. They and ε are means over polarisations. The film is free-standing and has that mean ε, and the sunlight is AM1.5G. The sphere is far smaller than the wavelength, and a value for a range is a mean over photon energy. The dip is the lowest clear local minimum from 390 to 750 nm, and its place is only rough.", "The lowest plasmon is taken as the first energy at which ε₁ rises through zero with an ε₂ under 2, or under 5 if that zero is sharp. The strongest peak of energy loss can lie far higher. Over 8 eV ε₁ often grazes zero, so the plasmon can be many eV wide, and another zero could have counted. Its energy hasn't been tested against measurement."], "values": {"unscreened_plasma_energy_of_free_electrons_eV": 8.64, "least_unscreened_plasma_energy_over_polarisations_eV": 8.51, "polarisation_of_plasmon_and_onset": "none, as they are those of the mean ε", "lowest_plasmon_eV": 13.18, "interband_onset_eV": null, "reflectance_percent": {"450 nm": 61, "550 nm": 66, "633 nm": 66, "650 nm": 67}, "permittivity_at_633_nm": {"ε1": -11, "ε2": 19}, "dip_in_reflectance": {"wavelength_nm": 460, "reflectance_percent": 61}, "interband_ε2": {"0.5 eV": 28, "0.75 eV": 22, "1 eV": 9.2, "1.25 eV": 8.6, "1.5 eV": 12, "2 eV": 18, "3 eV": 13, "5 eV": 5.1}, "plasmonic_quality_−ε1/ε2_at_633_nm": 0.58, "colour_CIELAB": {"L*": 85, "a*": -1, "b*": 4, "C*": 4}, "sunlight_absorbed_by_an_opaque_piece_percent": 25, "daylight_through_a_10_nm_film_percent": 23, "width_of_hyperbolic_range_eV": 0.0, "absorption_of_a_small_sphere_in_water_um2_per_um3": {"400 to 700 nm": 15, "700 to 1350 nm": 3.6}, "mean_interband_ε2_from_800_to_2500_nm": 14}, "structure": {"cell": {"a": 4.334, "c": 21.331}, "sites": [["Pt", "3a", 0, 0, 0], ["Au", "3b", 0, 0, 0.5], ["Zn", "6c", 0, 0, 0.1232], ["Zn", "6c", 0, 0, 0.2522], ["Zn", "6c", 0, 0, 0.3738]], "relaxed_in": "r²SCAN", "starting_structure": "a calculated one from the Alexandria database"}, "ground_state": {"method": "r²SCAN", "program": "dft", "energy_above_hull_meV_per_atom": 84, "magnetic_order": "none"}, "notes_on_the_results": {"notes": ["The free electrons' plasma energy is 8.64 eV (8.7 across c and 8.5 along c). With the transitions between bands, the lowest plasmon lies at 13.18 eV, where the mean ε₁ rises through zero and ε₂, with the free electrons' part, is 1.4.", "Up to 8 eV, the mean ε₂ of the transitions between bands has a local peak of 18 at 1.9 eV. It is already over 1 at 0.3 eV, the lowest energy that is looked at, so no onset is given. A clear window, in which it stays under 1 just above the plasmon, is looked for only where the plasmon lies under 5 eV.", "The absorption of a small sphere of it in water has no strong, clear peak between 0.5 and 5 eV, but rises to 100 μm² per μm³ by 5 eV. The sphere's plasmon needs ε₁ near −3.5 and a small ε₂."]}, "run_times": {"this_property": ["r²SCAN single point with independent-particle optics (8 atoms, 500 k-points, 97 bands, k·p interpolation between the k-points): 71 s on 4 vCPUs (Intel Xeon)."]}}